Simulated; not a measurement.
{"formula": "NbCo8", "space_group": "I4/mmm", "property": "relaxed structure and formation energy", "method": {"name": "r²SCAN", "program": "dft", "known_error": "On magnetic metals in our tests, it missed measured formation enthalpies by 0.08 eV per atom and volumes by 2% on average. Its competing phases and elements may have used any of our builds. Put on one zero, their energies agreed within 0.13 meV per atom in nine of ten, but about one magnetic run in fifty ended in another state."}, "notes": ["A learned potential took the relaxation's first steps, and DFT finished it. No distortion of lower symmetry was looked for, except any that an order of spins or orbitals brings, so the crystal may be unstable against one.", "The hull is built from a list of measured and predicted phases of these elements, in the same method. Most of those were relaxed by a learned potential and then loosely by DFT, which in a few left the potential's cell as it was.", "In our tests the cohesive energies of 22 transition metals missed by 0.4 eV per atom on average, and a compound carries its elements' errors in proportion.", "The states at the Fermi level are averaged over about 0.1 eV.", "A label such as Co1 counts that element's sites, in the structure's order.", "The formation energy is relative to bcc Nb and ferromagnetic fcc Co (lower in r²SCAN than its usual form).", "Our list of phases has no other structure of this formula, so none was compared.", "r²SCAN puts the magnetic metals Cr, Fe and Co too low in energy beside many of their compounds, so one that has been made can seem unstable, most of all where that element is among its competing phases. In our tests, the formation energies of CoSb, Co₂P, Zr₂Co, HfCo₂, FeGe, FeSi and Cr₃Si lay about 0.1 to 0.2 eV per atom above measured ones, but those of Pt's alloys with Cr or Fe (CrPt₃, FePt, FePt₃ and Fe₃Pt) lay about as far below.", "r²SCAN can give a metal moments that are too large, or that the real one lacks, and can choose the wrong order."], "values": {"formation_energy_eV_per_atom": 0.061, "energy_above_hull_meV_per_atom": 89, "cohesive_energy_eV_per_atom": 4.85, "band_gap_eV": 0.0, "states_at_fermi_level_per_eV_per_atom": 0.82, "unenhanced_sommerfeld_coefficient_mJ_per_K2_per_mol_of_atoms": 1.94, "density_g_per_cm3": 9.08, "volume_Å3_per_atom": 11.46, "magnetic_order": "ferrimagnetic", "kind_of_order_is_decided_in_this_method": true, "net_moment_μB_per_formula_unit": 12.12, "dimensions_of_bonding": 3, "is_polar": false, "nearest_neighbours_Å": {"Co–Co": 2.4, "Nb–Co": 2.59}, "neighbours": {"Nb": "12 Co at 2.59 Å [cuboctahedron]", "Co1": "10 Co at 2.42 to 2.65 Å and 2 Nb at 2.59 Å [cuboctahedron]", "Co2": "11 Co (1 at 2.40, 6 at 2.47 and 4 at 2.56 Å) and 1 Nb at 2.59 Å [cuboctahedron]"}, "shortest_distances_of_other_pairs_Å": {"Nb–Nb": 3.59}, "lowest_mixture_of_other_formulas": [{"formula": "Co", "share_of_atoms": 0.778}, {"formula": "NbCo", "space_group": "Pm-3m", "share_of_atoms": 0.222, "formation_energy_eV_per_atom": -0.127, "structure_is_from": "the Materials Project"}], "energy_above_that_mixture_meV_per_atom": 89}, "structure": {"cell": {"a": 7.587, "c": 3.585}, "sites": [["Nb", "2a", 0, 0, 0], ["Co", "8h", 0.3255, 0.3255, 0], ["Co", "8i", 0.3418, 0, 0]], "relaxed_in": "r²SCAN", "before_relaxation": {"source": "a calculated one from the Alexandria database", "space_group": "I4/mmm", "cell": {"a": 7.624, "c": 3.581}, "sites": [["Nb", "2a", 0, 0, 0], ["Co", "8h", 0.3249, 0.3249, 0], ["Co", "8i", 0.341, 0, 0]]}}, "run_times": {"relaxation_and_ground_state": ["The learned potential PET-OMat, first guess at the structure, which DFT may not use (9 atoms): 9 s on 4 vCPUs (AMD EPYC).", "r²SCAN single point, 2 runs (9 atoms, spin-polarised): 26 s (81 k-points) and 1.7 min (648 k-points, light settings) on 4 vCPUs (Intel Xeon).", "r²SCAN relaxation, 5 runs (spin-polarised): from 15 s (18 atoms, 180 k-points, 2 steps) to 87 s (36 atoms, 96 k-points, 8 steps) on 16 vCPUs, summing to 2.7 min.", "r²SCAN single point, 5 runs (9 atoms): from 11 s (648 k-points, light settings) to 74 s (1,029 k-points, spin-polarised) on 4 vCPUs (Intel Xeon), summing to 3.1 min.", "r²SCAN single point, 10 runs (spin-polarised): from 12 s (18 atoms, 324 k-points, light settings) to 2.0 min (36 atoms, 250 k-points) on 16 vCPUs, summing to 5.8 min.", "r²SCAN single point with band energies (9 atoms, 1,029 k-points, bands at 229 k-points, spin-polarised): 31 s on 16 vCPUs (Intel Xeon).", "Together these used 2.8 vCPU-hours."]}}